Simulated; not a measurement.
{"formula": "UGeI6", "space_group": "C2/m", "property": "magnetic ground state among collinear orders", "method": {"name": "r²SCAN+rVV10", "program": "dft", "known_error": "On compounds of Ce, Yb and the actinides in our tests, it told rightly whether a magnet has a net moment or is an antiferromagnet in 29 of 41, and gave moments to 30 of 43 that have no magnetic order. Its competing phases and elements may have used any of our builds. Put on one zero, their energies agreed within 0.13 meV per atom in nine of ten, but about one magnetic run in fifty ended in another state."}, "notes": ["The moments are spins alone, and a site's is that within a sphere whose radius is about 0.4 of its atom's shortest bond.", "A label such as I2 counts that element's sites, in the structure's order.", "A partly filled 5f shell has several states in r²SCAN, and a calculation can end in one that is up to 0.1 eV per atom above the lowest, with another gap and another ranking of the magnetic orders.", "The moments on uranium are the spins alone, without the orbital moment, which opposes the spin and is usually as large or larger. The real moments on uranium, and their order, may be quite different, or they may vanish.", "r²SCAN puts the filled 5f levels of uranium too high and the empty ones too low, so the real gap may be much wider than r²SCAN's, as it was by 1.5 to 2 eV in our tests of three dioxides.", "The ground state leaves out spin–orbit coupling, which may narrow its gap."], "caution": "Some of these results are doubtful; see the notes after them.", "values": {"magnetic_order": "antiferromagnetic", "kind_of_order_is_decided_in_this_method": false, "net_moment_μB_per_formula_unit": 0.0, "site_moments_μB": {"U": [2.09, -2.09], "I2": [0.03, -0.03]}, "list_of_orders": [{"order": "spins opposed in 3/4 of the U–U pairs at 7.32 Å, half at 7.36 Å and none at 7.40 Å", "energy_meV_per_magnetic_atom": -42}, {"order": "spins opposed in 1/4 of the U–U pairs at 7.32 Å, half at 7.36 Å and none at 7.40 Å", "energy_meV_per_magnetic_atom": -17.3}, {"order": "the ground state's order (spins opposed in none of the U–U pairs at 7.32 Å, none at 7.36 Å and all at 7.40 Å)", "energy_meV_per_magnetic_atom": -0.7}, {"order": "spins opposed in half of the U–U pairs at 7.32 Å, all at 7.36 Å and none at 7.40 Å", "energy_meV_per_magnetic_atom": -0.7}, {"order": "parallel spins", "energy_meV_per_magnetic_atom": 0}, {"order": "spins opposed in all of the U–U pairs at 7.32 Å, none at 7.36 Å and none at 7.40 Å", "energy_meV_per_magnetic_atom": 40}]}, "structure": {"cell": {"a": 7.36, "b": 12.649, "c": 7.399, "beta": 108.21}, "sites": [["U", "2a", 0, 0, 0], ["Ge", "2d", 0, 0.5, 0.5], ["I", "4i", 0.2512, 0, 0.7517], ["I", "8j", 0.2513, 0.1641, 0.2547]], "relaxed_in": "r²SCAN+rVV10", "starting_structure": "a calculated one from the Alexandria database"}, "ground_state": {"method": "r²SCAN+rVV10", "program": "dft", "energy_above_hull_meV_per_atom": 25}, "notes_on_the_results": {"notes": ["By their coarse meshes of k-points, the list's energies can be several meV off.", "The magnetic order is undecided, since the lowest states are too close to rank with confidence. One of them has a net moment of 2.0 μB per formula unit, and the values are for another. Spins are parallel out to 7.36 Å, and opposed in all of the U–U pairs at 7.40 Å and in all at 8.65 Å. The spins form alternating (001) layers, 7.0 Å apart. With its spins parallel, the net moment is 2.00 μB per formula unit, which counts the spin outside the spheres too.", "This is the lowest state found from 15 collinear starts. The list's distances and energies, per U, are from rougher runs with fewer k-points, on the structure relaxed from parallel spins. With the full k-points, and relaxed only where that promised a gain, this state lies 0.8 meV per U below parallel spins. Relaxing this order promised next to no gain, so its structure is the one to which the parallel start relaxed. The order that is lowest in the list ends 0.3 meV per U above this one. The list leaves out further states, from −0.6 up.", "The list's differences are far larger than the final runs', so its states probably have other fillings of the orbitals, and those differences aren't couplings of the spins.", "Its bands and formation energy have no values with spin–orbit coupling, since the further runs for that didn't find the crystal's gap again, even without the coupling.", "The sizes of their spin moments in μB with the coupling, and in brackets without it, are: U 1.96 (2.07)."]}}